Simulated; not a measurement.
{"formula": "LaAg2Bi2", "space_group": "Cmcm", "property": "orbital make-up of the electronic states", "method": {"name": "r²SCAN+rVV10, with Löwdin's projections of the states", "program": "our DFT code", "known_error": "In our tests on 61 crystals, our DFT code and VASP agreed within 0.05 eV on a centre and 1 point on a share nine times in ten, but another choice of orbitals often changes a share by 10 to 60% of itself, and typically moves a centre by 0.1 eV, or by 0.3 for an early metal's d and 0.7 for a metal's p."}, "notes": ["Our DFT code projects the states on free atoms' orbitals, made orthogonal by Löwdin's method, and our own script averages over energy, so counts and shares are approximate.", "A shell's centre is the mean energy of the middle 80% of its filled states, over all its element's atoms, and its marks are the means around their 10% and 90% points. Its count includes its share of the bonds, so a formally empty shell has one too.", "Energies are from the Fermi level, and states are counted down to −12 eV, or −17 for La 5d, Bi 6s and Bi 6p. A shell may have gaps between its marks, so its centre is a mean and needn't be a level. Weight in a distant band can pull a mark far out, and the centre too.", "Densities of states are of both spins, and are converged to about 5%, except beside narrow peaks and in dips. Those at the Fermi level are averaged over about 0.1 eV, so beside a steep edge they take in its tail.", "The rest of the states lies in shells that aren't named, such as most elements' outer s, or in no orbital, as between the atoms. Most metals' empty p shells aren't projected on, so their neighbours' counts and shares take in part of that weight.", "The d shell of La is wide enough to take in part of the neighbours' states, so its weight in the filled states and at the Fermi level can be too high.", "The f shell of La is empty in the free atom, so its count is mixed in from other states, and its weight in the filled states and at the Fermi level depends much on the projection.", "These states are calculated without spin–orbit coupling, which would split Bi 6p."], "values": {"filled_shells": {"La 5d": {"electrons_per_atom": 2.2, "centre_eV": null, "lower_mark_eV": null, "upper_mark_eV": -0.7}, "La 4f": {"electrons_per_atom": 0.2, "centre_eV": -1.5, "lower_mark_eV": -5.0, "upper_mark_eV": -0.3}, "Ag 4d": {"electrons_per_atom": 9.8, "centre_eV": -4.88, "lower_mark_eV": -5.9, "upper_mark_eV": -3.7}, "Bi 6s": {"electrons_per_atom": 1.7, "centre_eV": -11.01, "lower_mark_eV": -11.9, "upper_mark_eV": -7.2}, "Bi 6p": {"electrons_per_atom": 3.4, "centre_eV": -2.57, "lower_mark_eV": -5.1, "upper_mark_eV": -0.9}}, "states_at_the_fermi_level_per_eV_per_atom": 0.26, "mean_states_per_eV_per_atom_in_ranges_from_the_fermi_level": {"−1.5 to 0 eV": 0.42, "−0.3 to 0 eV": 0.25, "0 to 0.3 eV": 0.33, "0 to 1.5 eV": 0.39}, "shares_at_the_fermi_level_percent": {"Bi 6p": 42, "La 5d": 23, "La 4f": 5, "Ag 4d": 4, "Bi 6s": 3, "the rest": 22}, "states_at_the_fermi_level_per_eV_per_atom_of_its_element": {"La 5d": 0.3, "La 4f": 0.072, "Ag 4d": 0.029, "Bi 6s": 0.023, "Bi 6p": 0.27}}, "structure": {"cell": {"a": 4.61, "b": 24.406, "c": 4.593}, "sites": [["La", "4c", 0, 0.1437, 0.25], ["Ag", "4c", 0, 0.5336, 0.25], ["Ag", "4c", 0, 0.9665, 0.25], ["Bi", "4c", 0, 0.3905, 0.25], ["Bi", "4c", 0, 0.7503, 0.25]], "relaxed_in": "r²SCAN+rVV10", "starting_structure": "a calculated one from the Alexandria database"}, "ground_state": {"method": "r²SCAN+rVV10", "program": "our DFT code", "energy_above_hull_meV_per_atom": 32, "magnetic_order": "none"}, "notes_on_the_results": {"notes": ["Part of La 5d lies far down, among the s bands, which pull its lower mark down to −8.4 eV, and can pull its centre too, which comes out at −2.44 eV, so neither is given as a value.", "Within 1.5 eV of the Fermi level the density of states, per eV and atom and averaged over about 0.1 eV, is highest (1.13) at the upper end of that range. Within 1.5 eV of the Fermi level it is lowest (0.22) at +0.90 eV."]}, "run_times": {"this_property": ["Our DFT code, r²SCAN+rVV10 single point with density of states (10 atoms, 8×8×8 k-mesh, 3,150-point k-mesh for the density of states): 84 s on 16 vCPUs (AMD EPYC)."]}}